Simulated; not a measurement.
{"formula": "W2TeSe3", "space_group": "Pm", "property": "Bader charges", "method": {"name": "r²SCAN+rVV10, with Bader's analysis of the density", "program": "our DFT code", "known_error": "In our tests on over 100 crystals, our DFT code's and VASP's mean charges of an element differed by 0.01 e in the median, and by about 0.3 e at most, in perchlorates, where our DFT code's match a calculation with all the electrons."}, "notes": ["Sites are numbered by element in the order of the structure's list, and are given only where an element's atoms differ by 0.05 e or more.", "A Bader charge is not an oxidation state: in a salt it's usually smaller, and in an alloy it also counts how the atoms share the space.", "Our own script averages the atoms' charges, and gives any maximum of the density on a bond between two like atoms of a non-metal or metalloid to those atoms.", "Electrons between the atoms, as in an electride, count as an atom's unless the density has a maximum there.", "The values leave out spin–orbit coupling."], "caution": "The crystal's structure or ground state is in some doubt; see the notes after the results.", "structure": {"cell": {"a": 6.071, "b": 3.33, "c": 6.783, "beta": 89.83}, "sites": [["W", "1a", 0, 0, 0], ["W", "1b", 0.3658, 0.5, 0.0262], ["Te", "1a", 0.6142, 0, 0.773], ["Se", "1a", 0.269, 0, 0.288], ["Se", "1b", 0.1018, 0.5, 0.7392], ["Se", "1b", 0.7603, 0.5, 0.2063]], "relaxed_in": "r²SCAN+rVV10", "starting_structure": "a calculated one from the Open Quantum Materials Database"}, "values": {"mean_charges_e": {"W": 1.04, "Te": -0.28, "Se": -0.6}, "charges_of_unlike_sites_e": {"W1": 1.09, "W2": 0.98, "Se1": -0.55, "Se2": -0.58, "Se3": -0.66}, "mean_basin_volumes_Å3": {"W": 14.4, "Te": 30.9, "Se": 25.8}}, "ground_state": {"method": "r²SCAN+rVV10", "program": "our DFT code", "energy_above_hull_meV_per_atom": 61, "magnetic_order": "none"}, "notes_on_the_results": {"notes": ["The remaining notes are on the crystal's structure and ground state.", "Another structure of this formula, one from the Materials Project in space group P3m1, lies 29 meV per atom below the crystal.", "The ground state's bands, in r²SCAN+rVV10, touch or overlap only slightly, and that functional can close a real gap."]}, "run_times": {"this_property": ["Our DFT code, r²SCAN+rVV10 single point with Bader charges (6 atoms, 660 k-points): 28 s on 16 vCPUs (Intel Xeon)."]}}